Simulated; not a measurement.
{"formula": "KNpSnBr6", "space_group": "P-31c", "property": "Bader charges", "method": {"name": "r²SCAN+U (U = 1 eV on Np), with Bader's analysis of the density", "program": "our DFT code", "known_error": "In our tests on over 100 crystals, our DFT code's and VASP's mean charges of an element differed by 0.01 e in the median, and by about 0.3 e at most, in perchlorates, where our DFT code's match a calculation with all the electrons."}, "notes": ["A Bader charge is not an oxidation state: in a salt it's usually smaller, and in an alloy it also counts how the atoms share the space.", "Our own script averages the atoms' charges, and gives any maximum of the density on a bond between two like atoms of a non-metal or metalloid to those atoms.", "The values leave out spin–orbit coupling.", "The remaining notes are on the crystal's structure and ground state.", "The ground state's moments on neptunium are the spins alone, without the orbital moments that spin–orbit coupling brings. The real moments on neptunium, and their order, may be quite different, or they may vanish.", "r²SCAN+U can choose the wrong magnetic order, or give one to a crystal that really has none."], "caution": "The crystal's structure or ground state is in some doubt; see the notes after the results.", "structure": {"cell": {"a": 7.607, "c": 14.04}, "sites": [["K", "2b", 0, 0, 0], ["Np", "2c", "1/3", "2/3", 0.25], ["Sn", "2d", "2/3", "1/3", 0.25], ["Br", "12i", 0.0075, 0.3679, 0.1305]], "relaxed_in": "r²SCAN+U (U = 1 eV on Np)", "starting_structure": "a calculated one from the Alexandria database"}, "values": {"mean_charges_e": {"K": 0.87, "Np": 1.99, "Sn": 1.22, "Br": -0.68}, "mean_basin_volumes_Å3": {"K": 23.5, "Np": 22.3, "Sn": 23.8, "Br": 44.5}}, "ground_state": {"method": "r²SCAN+U", "program": "our DFT code", "energy_above_hull_meV_per_atom": 29, "magnetic_order": "ferromagnetic", "kind_of_order_is_decided_in_this_method": false}, "notes_on_the_results": {"notes": ["The basins leave out 4% of the cell, where the density is under 0.001 electrons per bohr³.", "The remaining notes are on the crystal's structure and ground state.", "The magnetic order is undecided, since the lowest states are too close to rank with confidence. The spins lie 7.6 Å or more apart and hardly couple, so they would be paramagnetic at all but the lowest temperatures."]}, "run_times": {"this_property": ["Our DFT code, r²SCAN+U single point with Bader charges (18 atoms, 75 k-points, spin-polarised): 48 s on 16 vCPUs (Intel Xeon)."]}}